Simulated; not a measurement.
{"formula": "ZrAgAl", "space_group": "Pnma", "property": "orbital make-up of the electronic states", "method": {"name": "r²SCAN, with Löwdin's projections of the states", "program": "our DFT code", "known_error": "In our tests on 61 crystals, our DFT code and VASP agreed within 0.05 eV on a centre and 1 point on a share nine times in ten, but another choice of orbitals often changes a share by 10 to 60% of itself, and typically moves a centre by 0.1 eV, or by 0.3 for an early metal's d and 0.7 for a metal's p."}, "notes": ["Our DFT code projects the states on free atoms' orbitals, made orthogonal by Löwdin's method, and our own script averages over energy, so counts and shares are approximate.", "A shell's centre is the mean energy of the middle 80% of its filled states, over all its element's atoms, and its marks are the means around their 10% and 90% points. Its count includes its share of the bonds, so a formally empty shell has one too.", "Energies are from the Fermi level, and states are counted down to −12 eV, or −17 for Zr 4d and Al 3p. A shell may have gaps between its marks, so its centre is a mean and needn't be a level. Weight in a distant band can pull a mark far out, and the centre too.", "Densities of states are of both spins, and are converged to about 5%, except beside narrow peaks and in dips. Those at the Fermi level are averaged over about 0.1 eV, so beside a steep edge they take in its tail.", "The rest of the states lies in shells that aren't named, such as most elements' outer s, or in no orbital, as between the atoms. Most metals' empty p shells aren't projected on, so their neighbours' counts and shares take in part of that weight."], "caution": "The crystal's structure or ground state is in some doubt; see the notes after the results.", "values": {"filled_shells": {"Zr 4d": {"electrons_per_atom": 3.1, "centre_eV": -1.63, "lower_mark_eV": -5.2, "upper_mark_eV": -0.4}, "Ag 4d": {"electrons_per_atom": 9.7, "centre_eV": -5.6, "lower_mark_eV": -6.4, "upper_mark_eV": -4.5}, "Al 3p": {"electrons_per_atom": 2.6, "centre_eV": -2.46, "lower_mark_eV": -6.0, "upper_mark_eV": -0.6}}, "states_at_the_fermi_level_per_eV_per_atom": 0.34, "mean_states_per_eV_per_atom_in_ranges_from_the_fermi_level": {"−1.5 to 0 eV": 0.71, "−0.3 to 0 eV": 0.27, "0 to 0.3 eV": 0.62, "0 to 1.5 eV": 0.51}, "shares_at_the_fermi_level_percent": {"Zr 4d": 67, "Al 3p": 20, "Ag 4d": 6, "the rest": 8}, "states_at_the_fermi_level_per_eV_per_atom_of_its_element": {"Zr 4d": 0.69, "Ag 4d": 0.063, "Al 3p": 0.2}}, "structure": {"cell": {"a": 6.874, "b": 4.047, "c": 8.008}, "sites": [["Zr", "4c", 0.0268, 0.25, 0.1752], ["Ag", "4c", 0.1447, 0.25, 0.5584], ["Al", "4c", 0.2618, 0.25, 0.8712]], "relaxed_in": "r²SCAN", "starting_structure": "a calculated one from the Alexandria database"}, "ground_state": {"method": "r²SCAN", "program": "our DFT code", "energy_above_hull_meV_per_atom": 61, "magnetic_order": "none"}, "notes_on_the_results": {"notes": ["Within 1.5 eV of the Fermi level the density of states, per eV and atom and averaged over about 0.1 eV, is highest (1.33) at −0.65 eV. It stays above half of that from −1.18 to −0.43 eV. Within 1.5 eV of the Fermi level it is lowest (0.25) at +1.25 eV.", "The remaining notes are on the crystal's structure and ground state.", "Another structure of this formula, one built by analogy with a form of ZrCuAl, in space group Imma, lies 30 meV per atom below the crystal."]}, "run_times": {"this_property": ["Our DFT code, r²SCAN single point with density of states (12 atoms, 225 k-points, 1,280-point k-mesh for the density of states): 38 s on 16 vCPUs (Intel Xeon)."]}}